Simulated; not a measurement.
{"formula": "Co2HfIn", "space_group": "Fm-3m", "property": "orbital make-up of the electronic states", "method": {"name": "r²SCAN, with Löwdin's projections of the states", "program": "our DFT code", "known_error": "In our tests on 61 crystals, our DFT code and VASP agreed within 0.05 eV on a centre and 1 point on a share nine times in ten, but another choice of orbitals often changes a share by 10 to 60% of itself, and typically moves a centre by 0.1 eV, or by 0.3 for an early metal's d and 0.7 for a metal's p."}, "notes": ["Our DFT code projects the states on free atoms' orbitals, made orthogonal by Löwdin's method, and our own script averages over energy, so counts and shares are approximate.", "A shell's centre is the mean energy of the middle 80% of its filled states, over all its element's atoms, and its marks are the means around their 10% and 90% points. Its count includes its share of the bonds, so a formally empty shell has one too.", "Energies are from the Fermi level, and states are counted down to −12 eV, or −17 for Hf 5d, In 5s and In 5p. A shell may have gaps between its marks, so its centre is a mean and needn't be a level. Weight in a distant band can pull a mark far out, and the centre too.", "Densities of states are of both spins, and are converged to about 5%, except beside narrow peaks and in dips. Those at the Fermi level are averaged over about 0.1 eV, so beside a steep edge they take in its tail.", "The rest of the states lies in shells that aren't named, such as most elements' outer s, or in no orbital, as between the atoms. Most metals' empty p shells aren't projected on, so their neighbours' counts and shares take in part of that weight.", "These states are calculated without spin–orbit coupling, which would split Hf 5d and In 5p.", "The remaining notes are on the crystal's structure and ground state.", "r²SCAN can give a metal moments that are too large, or that the real one lacks, and can choose the wrong order."], "caution": "The crystal's structure or ground state is in some doubt; see the notes after the results.", "structure": {"cell": {"a": 6.25}, "sites": [["Co", "8c", 0.25, 0.25, 0.25], ["Hf", "4a", 0, 0, 0], ["In", "4b", 0.5, 0.5, 0.5]], "relaxed_in": "r²SCAN", "starting_structure": "a calculated one from the Materials Project"}, "values": {"filled_shells": {"Co 3d": {"electrons_per_atom": 7.8, "centre_eV": -2.23, "lower_mark_eV": -3.7, "upper_mark_eV": -1.2}, "Hf 5d": {"electrons_per_atom": 3.3, "centre_eV": -2.63, "lower_mark_eV": -5.8, "upper_mark_eV": -1.0}, "In 5s": {"electrons_per_atom": 1.1, "centre_eV": -7.0, "lower_mark_eV": -8.7, "upper_mark_eV": -3.5}, "In 5p": {"electrons_per_atom": 2.7, "centre_eV": -3.4, "lower_mark_eV": -6.0, "upper_mark_eV": -1.1}}, "states_at_the_fermi_level_per_eV_per_atom": 0.27, "mean_states_per_eV_per_atom_in_ranges_from_the_fermi_level": {"−1.5 to 0 eV": 0.87, "−0.3 to 0 eV": 0.26, "0 to 0.3 eV": 0.33, "0 to 1.5 eV": 0.56}, "shares_at_the_fermi_level_percent": {"Co 3d": 50, "Hf 5d": 24, "In 5p": 14, "In 5s": 1, "the rest": 11}, "states_at_the_fermi_level_per_eV_per_atom_of_its_element": {"Co 3d": 0.27, "Hf 5d": 0.25, "In 5s": 0.008, "In 5p": 0.15}}, "ground_state": {"method": "r²SCAN", "program": "our DFT code", "energy_above_hull_meV_per_atom": 0, "magnetic_order": "antiferromagnetic"}, "notes_on_the_results": {"notes": ["Within 1.5 eV of the Fermi level the density of states, per eV and atom and averaged over about 0.1 eV, is highest (2.74) at −1.35 eV. It stays above half of that from −2.03 to −1.18 eV, which reaches beyond those 1.5 eV. Within 1.5 eV of the Fermi level it is lowest (0.25) at −0.10 eV.", "The remaining notes are on the crystal's structure and ground state.", "In its magnetic order, a distortion strains the crystal by up to 2.0%, which is averaged out in the structure that is given."]}, "run_times": {"this_property": ["Our DFT code, r²SCAN single point with density of states (8 atoms, 384 k-points, 2,475-point k-mesh for the density of states, spin-polarised): 40 s on 16 vCPUs (AMD EPYC)."]}}